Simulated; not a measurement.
{"material": "A free film of hexagonal (P-3m1) La2O3 with (0001) faces, 6 layers of cations thick, in a 2×2 cell, at its crystal's own lattice, bare, doped with 1 × (1 Hf for La and 1 N for O) in the cell", "series": ["A free film of hexagonal (P-3m1) La2O3 with (0001) faces, 6 layers of cations thick, in a 2×2 cell, at its crystal's own lattice, bare, doped with 1 × (a dopant's neutral group) in the cell. What changes is the dopant."], "method": "Plane-wave PAW DFT in VASP 6.6.1, with static nuclei and a 600 eV cutoff, on a neutral periodic film of La23HfO35N with 14 Å of vacuum and a dipole correction. It was cut from the crystal's r²SCAN+rVV10 structure (indexed on a cell of 3.927, 3.927 and 6.079 Å at 90.0°, 90.0° and 120.0°), with a face of 7.855 × 7.855 Å at 60.0°. Energies are on a 1×2 k-mesh that is shifted off Γ. Levels are on a 2×2 one with Γ, which can miss a band's edge, and so are HSE06's energies, as differences from r²SCAN+rVV10's. One-shot HSE06 is HSE06's energy and levels on r²SCAN+rVV10's orbitals, without self-consistency. There is no vibrational energy, substrate or electrode. The cell has 24 cation sites, 4 in each layer, so the dopants aren't dilute. At each depth the learned potential PET-MAD, with an electrostatic term of ours, searched their sites and surroundings, from the undoped film's r²SCAN+rVV10 structure. The dopants stay in the named layers of cations, or for an anion beside them, and anything that only balances their charge may lie about a layer further. The middle is only 2 layers under a face's, so it isn't the bulk. It is both central layers, which dopants may share, so the sign of the vacuum's step there can depend on which the search took. r²SCAN+rVV10 relaxed the lowest few, with every atom free and steps from PET-MAD, and the other functionals' values are single points on the lowest that keeps the phase, or failing that the lowest. For the solution energy the undoped film takes up 1 cation of monoclinic HfO2 and 1 NH3 and gives off 1 cation of hexagonal La2O3 and 1.5 H2O, with molecules as free ones at 0 K. By our own mark, a doped film keeps its phase if the bonds of the half of its cations that lie furthest from the dopants are, as vectors, within 0.16 Å of the undoped film's on average.", "known_errors": ["r²SCAN+rVV10's segregation energies, against 4 estimated from annealed surfaces (Y in ZrO2 and Al2O3, Ca in MgO and Mg in Al2O3): 143% off on average (our mark is 50%), and 3 are too large in size; 4 of 4 have the right sign. This missed our marks. Their trends across dopants, and the solution energies, are unchecked.", "The crystals' ionisation energies in HSE06, one-shot or self-consistent, against 9 from photoemission on oxides and GaN: 7% off on average (our mark is 10%), and 3 are too large in size; the changes between them are 71% off (mark 50%), and 24 of 27 go the right way. This missed our marks.", "A search with twice the effort, from another seed, found a lower form, by over 0.05 eV a cell, in 3 of 35 of the dopants' depths that keep their phase. The largest gain was 1.05 eV a cell, or 70% of their mean solution energy.", "In PBEsol, Quantum ESPRESSO's energies for each area differ from VASP's by 1.1% on average, in 82 of our bare films.", "On average over the 28 of our bare La2O3 films that had both, one-shot HSE06 differs from self-consistent HSE06 by 0.1% in the energy for each area, +0.13 eV (+2.4%) in the ionisation energy and +0.15 eV (+3.5%) in the gap.", "A dopant's own empty level may be further off. One-shot gaps are wider than self-consistent ones by 10% in TiO2, 32% in CeO2, and within 5% of them in our other compounds that had both.", "A doped film often has several nearly tied forms, and which is lowest can change the vacuum's step by 1 eV, or as much as its whole size."], "doubts": ["Some of these results are doubtful; see the notes after them."], "thickness_at_the_crystal's_density_nm": 1.82, "segregation_energy_eV_per_Hf": {"about": "The film's energy with the dopants there, over that with them in its middle.", "in the top layer": {"r²SCAN+rVV10": -0.554, "r²SCAN": -0.738, "PBEsol": -0.877, "LDA": -0.934, "one-shot HSE06": -1.135, "methods_agree_on_the_sign": "yes"}, "in the second layer": {"r²SCAN+rVV10": -0.303, "r²SCAN": -0.272, "PBEsol": -0.309, "LDA": -0.407, "one-shot HSE06": -0.301, "methods_agree_on_the_sign": "yes"}}, "about_the_edges": "Against the vacuum beside each face. The film's own edges are its last filled and first empty levels, wherever in the film they lie.", "the_undoped_film's_own_edges_eV": {"r²SCAN+rVV10": {"top": {"ionisation_energy": 5.73, "electron_affinity": 1.34}, "bottom": {"ionisation_energy": 5.73, "electron_affinity": 1.34}, "gap": 4.39}, "one-shot HSE06": {"top": {"ionisation_energy": 6.44, "electron_affinity": 0.96}, "bottom": {"ionisation_energy": 6.44, "electron_affinity": 0.96}, "gap": 5.48}}, "about_the_sites": "Coordinations are Hoppe's effective ones, with their weighted bond lengths, and charges are Bader's.", "with_the_dopants": {"in the top layer": {"search": "PET-MAD relaxed 785 starts, of which 0 left the phase, and r²SCAN+rVV10 relaxed 6. Of PET-MAD's starts, 1 came from the forms that like dopants or hosts take. The others ended +0.87, +0.91, +0.91, +0.92 and +0.92 eV from this one.", "r²SCAN+rVV10_change_in_the_bonds_far_from_them_A": 0.03, "that_change_in_each_layer_from_the_top_A": [1.61, 0.62, 0.26, 0.05, 0.02, 0.02], "solution_energy_eV_per_Hf": {"r²SCAN+rVV10": 3.272, "r²SCAN": 2.986, "PBEsol": 2.566, "LDA": 2.843, "one-shot HSE06": 2.365, "methods_agree_on_the_sign": "yes"}, "change_from_the_undoped_film_in_the_top's_vacuum_over_the_bottom's_eV": {"r²SCAN+rVV10": -0.44, "r²SCAN": -0.45, "PBEsol": -0.42, "LDA": -0.42}, "the_film's_own_edges_eV": {"r²SCAN+rVV10": {"top": {"ionisation_energy": 4.58, "electron_affinity": 1.45}, "bottom": {"ionisation_energy": 5.02, "electron_affinity": 1.89}, "gap": 3.12}, "one-shot HSE06": {"top": {"ionisation_energy": 5.15, "electron_affinity": 1.12}, "bottom": {"ionisation_energy": 5.6, "electron_affinity": 1.57}, "gap": 4.03}}, "r²SCAN+rVV10_sites": [{"what": "Hf", "depth_under_the_top_layer_A": 0.5, "coordination": 4.0, "bond_A": 1.966, "bader_charge_e": 2.31}, {"what": "N", "depth_under_the_top_layer_A": 0.47, "distances_to_those_before_A": [1.98], "as": "1 N on 4 cations at 2.39 Å, -1.74 e"}]}, "in the second layer": {"search": "PET-MAD relaxed 621 starts, of which 1 left the phase, and r²SCAN+rVV10 relaxed 3. Of PET-MAD's starts, 1 came from the forms that like dopants or hosts take. The others ended +0.04 and +0.06 eV from this one.", "r²SCAN+rVV10_change_in_the_bonds_far_from_them_A": 0.03, "that_change_in_each_layer_from_the_top_A": [0.46, 0.39, 0.13, 0.05, 0.03, 0.03], "solution_energy_eV_per_Hf": {"r²SCAN+rVV10": 3.523, "r²SCAN": 3.452, "PBEsol": 3.133, "LDA": 3.37, "one-shot HSE06": 3.198, "methods_agree_on_the_sign": "yes"}, "change_from_the_undoped_film_in_the_top's_vacuum_over_the_bottom's_eV": {"r²SCAN+rVV10": 0.15, "r²SCAN": 0.15, "PBEsol": 0.13, "LDA": 0.14}, "the_film's_own_edges_eV": {"r²SCAN+rVV10": {"top": {"ionisation_energy": 4.76, "electron_affinity": 1.57}, "bottom": {"ionisation_energy": 4.62, "electron_affinity": 1.42}, "gap": 3.2}, "one-shot HSE06": {"top": {"ionisation_energy": 5.29, "electron_affinity": 1.15}, "bottom": {"ionisation_energy": 5.15, "electron_affinity": 1.0}, "gap": 4.14}}, "r²SCAN+rVV10_sites": [{"what": "Hf", "depth_under_the_top_layer_A": 3.25, "coordination": 5.0, "bond_A": 2.082, "bader_charge_e": 2.45}, {"what": "N", "depth_under_the_top_layer_A": 3.16, "distances_to_those_before_A": [2.08], "as": "1 N on 5 cations at 2.55 Å, -1.75 e"}]}, "in the middle": {"search": "PET-MAD relaxed 573 starts, of which 50 left the phase, and r²SCAN+rVV10 relaxed 3. Of PET-MAD's starts, 1 came from the forms that like dopants or hosts take. The others ended +0.06 and +0.16 eV from this one.", "r²SCAN+rVV10_change_in_the_bonds_far_from_them_A": 0.07, "that_change_in_each_layer_from_the_top_A": [0.12, 0.14, 0.29, 0.11, 0.05, 0.05], "solution_energy_eV_per_Hf": {"r²SCAN+rVV10": 3.826, "r²SCAN": 3.724, "PBEsol": 3.442, "LDA": 3.777, "one-shot HSE06": 3.5, "methods_agree_on_the_sign": "yes"}, "change_from_the_undoped_film_in_the_top's_vacuum_over_the_bottom's_eV": {"r²SCAN+rVV10": -0.31, "r²SCAN": -0.31, "PBEsol": -0.29, "LDA": -0.31}, "the_film's_own_edges_eV": {"r²SCAN+rVV10": {"top": {"ionisation_energy": 5.25, "electron_affinity": 1.3}, "bottom": {"ionisation_energy": 5.55, "electron_affinity": 1.61}, "gap": 3.94}, "one-shot HSE06": {"top": {"ionisation_energy": 5.82, "electron_affinity": 0.91}, "bottom": {"ionisation_energy": 6.13, "electron_affinity": 1.22}, "gap": 4.92}}, "r²SCAN+rVV10_sites": [{"what": "Hf", "depth_under_the_top_layer_A": 5.55, "coordination": 3.9, "bond_A": 2.009, "bader_charge_e": 2.36}, {"what": "N", "depth_under_the_top_layer_A": 3.56, "distances_to_those_before_A": [1.99], "as": "1 N on 4 cations at 2.29 Å, -1.67 e"}]}}, "r²SCAN+rVV10_structure_with_the_dopants_in_the_top_layer": {"cell_A": [[7.855, 0.0, 0.0], [3.927, 6.803, 0.0], [0.0, 0.0, 31.1]], "fractional_positions": {"O": "0.6146 0.6875 0.7757; 0.2803 0.3560 0.7595; 0.7963 0.8931 0.7419; 0.2272 0.8932 0.7419; 0.4472 0.0223 0.6763; 0.4151 0.5468 0.6727; 0.9550 0.5468 0.6727; 0.9639 0.9889 0.6649; 0.1122 0.1962 0.6146; 0.6083 0.1962 0.6146; 0.6142 0.6883 0.6125; 0.2615 0.3938 0.5633; 0.2673 0.8518 0.5606; 0.7975 0.8518 0.5606; 0.7782 0.3603 0.5549; 0.4409 0.0349 0.4916; 0.4395 0.5296 0.4876; 0.9475 0.5296 0.4876; 0.9454 0.0259 0.4865; 0.6096 0.6974 0.4198; 0.1101 0.6964 0.4194; 0.1108 0.1963 0.4187; 0.6095 0.1963 0.4187; 0.7767 0.3632 0.3628; 0.2763 0.8630 0.3617; 0.7773 0.8630 0.3617; 0.2764 0.3639 0.3610; 0.9417 0.0331 0.2935; 0.4475 0.5295 0.2931; 0.9396 0.5293 0.2931; 0.4443 0.0278 0.2924; 0.1101 0.6963 0.2263; 0.6093 0.1966 0.2251; 0.1105 0.1966 0.2251; 0.6097 0.6970 0.2243", "La": "0.4537 0.0094 0.7520; 0.4571 0.5305 0.7467; 0.9292 0.5305 0.7467; 0.2845 0.3477 0.6426; 0.7776 0.3616 0.6413; 0.2937 0.8642 0.6395; 0.7588 0.8642 0.6395; 0.1122 0.1982 0.5402; 0.6062 0.1982 0.5402; 0.6111 0.6944 0.5380; 0.1094 0.6977 0.5287; 0.7777 0.3612 0.4419; 0.2762 0.8652 0.4398; 0.7753 0.8652 0.4398; 0.2778 0.3611 0.4396; 0.6109 0.6946 0.3410; 0.1077 0.1974 0.3405; 0.6114 0.1974 0.3405; 0.1097 0.6971 0.3405; 0.2773 0.3620 0.2449; 0.7751 0.8634 0.2447; 0.2782 0.8634 0.2447; 0.7763 0.3640 0.2442", "N": "0.8008 0.3153 0.7278", "Hf": "0.9461 0.0244 0.7270"}}, "notes_on_the_results": {"doubts": ["With the host's own atoms put back, the film with the dopants in the top layer relaxes in PET-MAD to 1.00 eV over the undoped film, so its values probably include a lasting rearrangement of the host."]}, "run_times": ["a crystal's r²SCAN+rVV10 relaxation in VASP, with steps from PET-MAD (5 atoms): 461 s on 8 vCPUs (AMD EPYC).", "a search of the faces with the learned potential PET-MAD, 4 runs (15 to 60 atoms): 76 to 235 s each on 16 vCPUs (AMD EPYC, Intel Xeon).", "a film's r²SCAN+rVV10 relaxation in VASP, with steps from PET-MAD (15 atoms): 491 s on 8 vCPUs (Intel Xeon).", "a film's r²SCAN+rVV10 relaxation in VASP, with steps from PET-MAD, 21 runs (60 atoms): 1,176 to 5,299 s each on 16 vCPUs (AMD EPYC, Intel Xeon).", "a search of the dopants' sites with the learned potential PET-MAD, 12 runs (60 atoms): 200 to 828 s each on 32 vCPUs (AMD EPYC, Intel Xeon).", "a search of the dopants' sites with the learned potential PET-MAD, 3 runs (60 atoms): 24 to 29 s each on 8 vCPUs (AMD EPYC, Intel Xeon).", "a film's single points in VASP, in r²SCAN+rVV10, r²SCAN, PBEsol and the LDA, with Bader's charges by critic2, 4 runs (60 atoms): 2,483 to 3,754 s each on 16 vCPUs (AMD EPYC, Intel Xeon).", "a film's one-shot HSE06 single point in VASP, after one in r²SCAN+rVV10, 4 runs (60 atoms): 1,659 to 2,571 s each on 32 vCPUs (AMD EPYC).", "a crystal's single points in VASP, in r²SCAN+rVV10, r²SCAN, PBEsol and the LDA, with Bader's charges by critic2, 2 runs (5 to 20 atoms): 186 to 705 s each on 8 vCPUs (AMD EPYC).", "a crystal's one-shot HSE06 single point in VASP, after one in r²SCAN+rVV10 (20 atoms): 252 s on 16 vCPUs (AMD EPYC).", "a crystal's r²SCAN+rVV10 relaxation in VASP, with steps from PET-MAD (12 atoms): 473 s on 16 vCPUs (AMD EPYC).", "a crystal's single points in VASP, in r²SCAN+rVV10, r²SCAN, PBEsol and the LDA, with Bader's charges by critic2 (12 atoms): 176 s on 16 vCPUs (AMD EPYC).", "a crystal's one-shot HSE06 single point in VASP, after one in r²SCAN+rVV10, 2 runs (5 to 12 atoms): 135 to 155 s each on 8 vCPUs (AMD EPYC).", "a molecule's r²SCAN+rVV10 relaxation in VASP, and its single points in the other functionals, 2 runs (3 to 4 atoms): 344 to 457 s each on 16 vCPUs (AMD EPYC, Intel Xeon)."]}